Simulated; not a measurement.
{"formula": "LiMgPO4", "space_group": "Pnma", "property": "the electronic and static permittivities, Born charges and optical vibrations at Γ", "method": {"name": "the dielectric response, starting from the crystal as relaxed in r²SCAN+D4", "program": "our DFT code", "run_in": "r²SCAN+D4", "as_run": ["Our DFT code calculated the response to a field by perturbation theory in r²SCAN, and the vibrations at Γ from displacements in r²SCAN+D4, for the relaxed crystal."], "by_quantity": ["birefringence: r²SCAN, of the electrons alone, at long wavelengths; in size", "electronic permittivity: r²SCAN", "refractive index: r²SCAN, of the electrons alone, at long wavelengths"], "in_general": "Perturbation theory gives the electronic permittivity and, except in most magnets, the Born charges. Where it can't take the ground state's functional, another stands in. Harmonic vibrations give the ions' part. Against measurements, r²SCAN's electronic permittivity was typically 5% off (HSE06's 2%), at worst 31% high or 66% low, and the top frequency 3%. Across 120 crystals, r²SCAN's static permittivity was typically 4% off below 20, and 21% above. Our DFT code gives the electrons' response and force constants. A repeat uses VASP. Our own scripts take slopes where runs give only forces or Berry phases, impose symmetry and sum rules, find the modes, and apply Gonze and Lee's formulas."}, "notes": ["Our DFT code calculated the response to a field by perturbation theory in r²SCAN, and the vibrations at Γ from displacements in r²SCAN+D4, for the relaxed crystal."], "structure": {"cell": {"a": 10.08, "b": 5.867, "c": 4.662}, "sites": [["Li", "4a", 0, 0, 0], ["Mg", "4c", 0.2228, 0.25, 0.4817], ["P", "4c", 0.4061, 0.25, 0.916], ["O", "4c", 0.0485, 0.25, 0.7026], ["O", "4c", 0.4001, 0.25, 0.2424], ["O", "8d", 0.1657, 0.5426, 0.2782]], "relaxed_in": "r²SCAN+D4", "starting_structure": "a measured one from the Crystallography Open Database"}, "values": {"electronic_permittivity": "2.59 (in r²SCAN)", "static_permittivity": 7.0, "refractive_index": "1.608 (in r²SCAN)", "birefringence": "0.018 (in r²SCAN)", "lowest_optical_vibration_at_Γ_in_cm⁻¹": 124, "highest_vibration_at_Γ_without_the_longitudinal_shift_in_cm⁻¹": 1156, "highest_vibration_at_Γ_with_the_longitudinal_shift_in_cm⁻¹": 1196}, "notes_on_the_results": {"notes": ["Electronic permittivity ε∞, with the ions held: 2.56 along a, 2.57 along b and 2.62 along c, with a mean of 2.59. Well below the gap and above the vibrations, the mean gives a refractive index of 1.608, and the birefringence is 0.018.", "Born charges in e, as means over directions: Li +1.08 (principal values +0.79, +1.15 and +1.30), Mg +2.15, P +3.22, O1 −1.59 (principal values −2.15, −1.32 and −1.29), O2 −1.60 (principal values −2.35, −1.24 and −1.22), O3 −1.63 (principal values −2.21, −1.46 and −1.21).", "Static permittivity, with the ions free and the cell held: 6.84 along a, 7.04 along b and 7.06 along c, with a mean of 6.98. Of the 4.39 that the ions add to the mean, 0.42 comes from the vibration at 400 cm⁻¹ (kinetic energy 56% Mg, 26% O and 18% Li), 0.40 from that at 213 cm⁻¹ (92% Li) and 0.39 from that at 394 cm⁻¹ (37% Mg, 31% Li and 31% O). The polar vibrations' mean frequency, weighted by what each adds and taken over inverse squares, is 326 cm⁻¹.", "Optical vibrations at Γ, without the longitudinal shift, run from 124 to 1156 cm⁻¹, and number 81. The lowest one's kinetic energy is 50% O, 28% P and 13% Li, and the highest one's 56% O and 42% P. With the field that a long polar wave brings, the highest frequency in any direction is 1196 cm⁻¹."]}, "run_times": {"this_calculation": ["Our DFT code, r²SCAN+D4 finite-difference Γ-point phonons with their ground state (28 atoms, 36 k-points): 3.8 min on 16 vCPUs (AMD EPYC).", "Our DFT code, r²SCAN DFPT permittivity and Born charges with their ground state (28 atoms, 36 k-points, further k-points of its own for the field's response): 20 s on 16 vCPUs (Intel Xeon).", "Together these used 65 vCPU-minutes."]}}